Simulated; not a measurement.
{"formula": "Hf6Co16Si7", "space_group": "Fm-3m", "property": "orbital make-up of the electronic states", "method": {"name": "r²SCAN, with Löwdin's projections of the states", "program": "our DFT code", "known_error": "In our tests on 61 crystals, our DFT code and VASP agreed within 0.05 eV on a centre and 1 point on a share nine times in ten, but another choice of orbitals often changes a share by 10 to 60% of itself, and typically moves a centre by 0.1 eV, or by 0.3 for an early metal's d and 0.7 for a metal's p."}, "notes": ["Our DFT code projects the states on free atoms' orbitals, made orthogonal by Löwdin's method, and our own script averages over energy, so counts and shares are approximate.", "A shell's centre is the mean energy of the middle 80% of its filled states, over all its element's atoms, and its marks are the means around their 10% and 90% points. Its count includes its share of the bonds, so a formally empty shell has one too.", "Energies are from the Fermi level, and states are counted down to −12 eV, or −17 for Hf 5d and Si 3p. A shell may have gaps between its marks, so its centre is a mean and needn't be a level. Weight in a distant band can pull a mark far out, and the centre too.", "Densities of states are of both spins, and are converged to about 5%, except beside narrow peaks and in dips. Those at the Fermi level are averaged over about 0.1 eV, so beside a steep edge they take in its tail.", "The rest of the states lies in shells that aren't named, such as most elements' outer s, or in no orbital, as between the atoms. Most metals' empty p shells aren't projected on, so their neighbours' counts and shares take in part of that weight.", "These states are calculated without spin–orbit coupling, which would split Hf 5d.", "The remaining notes are on the crystal's structure and ground state.", "r²SCAN can give a metal moments that are too large, or that the real one lacks, and can choose the wrong order."], "structure": {"cell": {"a": 11.3}, "sites": [["Hf", "24e", 0.293, 0, 0], ["Co", "32f", 0.1197, 0.1197, 0.1197], ["Co", "32f", 0.3272, 0.3272, 0.3272], ["Si", "4a", 0, 0, 0], ["Si", "24d", 0, 0.25, 0.25]], "relaxed_in": "r²SCAN", "starting_structure": "a calculated one from the Materials Project"}, "values": {"filled_shells": {"Hf 5d": {"electrons_per_atom": 3.1, "centre_eV": -2.55, "lower_mark_eV": -6.6, "upper_mark_eV": -0.5}, "Co 3d": {"electrons_per_atom": 7.9, "centre_eV": -2.14, "lower_mark_eV": -4.3, "upper_mark_eV": -0.6}, "Si 3p": {"electrons_per_atom": 3.1, "centre_eV": -4.35, "lower_mark_eV": -6.5, "upper_mark_eV": -1.3}}, "states_at_the_fermi_level_per_eV_per_atom": 0.39, "mean_states_per_eV_per_atom_in_ranges_from_the_fermi_level": {"−1.5 to 0 eV": 1.21, "−0.3 to 0 eV": 0.63, "0 to 0.3 eV": 0.26, "0 to 1.5 eV": 0.57}, "shares_at_the_fermi_level_percent": {"Co 3d": 59, "Hf 5d": 17, "Si 3p": 11, "the rest": 13}, "states_at_the_fermi_level_per_eV_per_atom_of_its_element": {"Hf 5d": 0.32, "Co 3d": 0.42, "Si 3p": 0.17}}, "ground_state": {"method": "r²SCAN", "program": "our DFT code", "energy_above_hull_meV_per_atom": 0, "magnetic_order": "antiferromagnetic"}, "notes_on_the_results": {"notes": ["Within 1.5 eV of the Fermi level the density of states, per eV and atom and averaged over about 0.1 eV, is highest (1.77) at the lower end of that range. Within 1.5 eV of the Fermi level it is lowest (0.25) at +0.20 eV."]}, "run_times": {"this_property": ["Our DFT code, r²SCAN single point with density of states (29 atoms, 6×6×6 k-mesh, 10×10×10 k-mesh for the density of states, spin-polarised): 3.1 min on 16 vCPUs (AMD EPYC)."]}}